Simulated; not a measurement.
{"formula": "Ta5Si3", "space_group": "I4/mcm", "property": "relaxed structure and ground state", "method": {"name": "LDA", "program": "dft", "in_general": "The crystal is relaxed with density functional theory in a plane-wave PAW code, using LDA, the local density approximation, with spin. DFT starts from a learned potential's guess (PET-MAD or PET-OMat) where that lies near the starting structure, and from the starting structure too where the guess goes far. A few collinear magnetic orders are tried wherever a moment survives, and the relaxation keeps the starting symmetry unless such an order lowers it. All this is at 0 K, for perfectly ordered crystals, without zero-point energy, spin–orbit coupling, a Hubbard U or long-range dispersion forces.", "caveats": ["Its PAW files were made for PBE, and in tests two programs' LDA formation energies typically differed by 0.01 eV per atom, and by 0.02 in oxides."]}, "structure": {"cell": {"a": 6.464, "c": 11.725}, "sites": [["Ta", "4c", 0, 0, 0], ["Ta", "16l", 0.1647, 0.6647, 0.1503], ["Si", "4a", 0, 0, 0.25], ["Si", "8h", 0.3697, 0.8697, 0]], "relaxed_in": "LDA", "starting_structure": "a measured one from the Crystallography Open Database", "before_relaxation": {"space_group": "I4/mcm", "cell": {"a": 6.517, "c": 11.873}, "sites": [["Ta", "4c", 0, 0, 0], ["Ta", "16l", 0.166, 0.666, 0.15], ["Si", "4a", 0, 0, 0.25], ["Si", "8h", 0.375, 0.875, 0]]}}, "values": {"volume_Å3_per_atom": 15.31, "density_g_per_cm3": 13.41, "formation_energy_eV_per_atom": -0.657, "band_gap_eV": 0.0, "magnetic_order": "none"}, "measured": ["Measured at an unlisted temperature: a = 6.517 Å and c = 11.873 Å (Planseeberichte für Pulvermetallurgie 9, 54, 1961; COD 1528331). The relaxed volume is 2.9% smaller. In the measured cell, the relaxed fractional coordinates put every atom within 0.05 Å of its measured place. One Si atom's nearest Si in the measured crystal lies at 2.30 Å, and in the relaxed one those two lie 2.38 Å apart. Either the calculation or the measurement may be at fault, since published coordinates are often much less sure than the cell."], "notes_on_the_results": {"notes": ["Relaxed Ta₅Si₃: space group I4/mcm, 16 atoms in the primitive cell, 15.31 Å³ per atom, 13.41 g/cm³", "Neighbours: Ta1 has 6 Si (4 at 2.53 and 2 at 2.93 Å) and 8 Ta at 2.99 Å. Ta2 has 5 Si (1 at 2.57, 2 at 2.61 and 2 at 2.68 Å) and 10 Ta at 2.81 to 3.41 Å. Si1 has 10 Ta (8 at 2.68 and 2 at 2.93 Å). Si2 has 1 Si at 2.38 Å and 8 Ta (2 at 2.53, 2 at 2.57 and 4 at 2.61 Å).", "Formation energy: −0.657 eV per atom, from bcc Ta (space group Im-3m) and Si (space group Fd-3m).", "Magnetism: no moments. No lower state came from starting with parallel spins.", "Band gap (LDA): none, so it is a metal. The density of states at the Fermi level, averaged over about 0.1 eV, is 0.35 per eV per atom."]}, "run_times": {"this_calculation": ["LDA single point, 5 runs (16 atoms): from 9 s (147 k-points, light settings) to 23 s (432 k-points) on 4 vCPUs (Intel Xeon), summing to 70 s.", "LDA relaxation, 2 runs (16 atoms): 6 s (200 k-points, 6 steps) and 7 s (432 k-points, 3 steps) on 16 vCPUs (AMD EPYC).", "LDA single point with band energies (16 atoms, 200 k-points, bands at 90 k-points): 7 s on 16 vCPUs (AMD EPYC).", "Together these used 10 vCPU-minutes."]}}